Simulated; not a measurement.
{"formula": "Sr2CoGe2O7", "space_group": "P-42_1m", "property": "effective masses", "method": {"name": "r²SCAN+U without spin–orbit coupling or phonons, as the bare bands' conductivity masses, averaged over each edge's carriers at 300 K", "program": "The DFT code and BoltzTraP2 26.3.1"}, "notes": ["A carrier's mass is the harmonic mean over directions.", "The distance to the next band is the least at one k-point, among the states within 0.1 eV of the edge.", "The moments are held in their order, which a real crystal may have lost at 300 K. Another order, even of nearly the same energy, can halve or double a heavy mass.", "Values are capped at 50 mₑ. A heavier mass is only rough, and the interpolation's noise can make it far too light.", "These masses can depend strongly on the U, and with the same U two codes differed by a quarter in one of our tests. Real carriers in such a crystal may hop as small polarons, which are left out.", "The remaining notes are on the crystal's structure and ground state.", "In our tests on oxides, the gap in r²SCAN with a U missed measured ones by 0.5 eV on average, and was about as often too wide as too narrow.", "r²SCAN+U can choose the wrong magnetic order, or give one to a crystal that really has none."], "caution": "Some of these results are doubtful; see the notes after them.", "structure": {"cell": {"a": 8.182, "c": 5.328}, "sites": [["Sr", "4e", 0.1653, 0.6653, 0.4933], ["Co", "2a", 0, 0, 0], ["Ge", "4e", 0.3574, 0.8574, 0.0496], ["O", "2c", 0, 0.5, 0.8179], ["O", "4e", 0.3615, 0.8615, 0.7264], ["O", "8f", 0.0815, 0.1798, 0.7909]], "relaxed_in": "r²SCAN+U (U = 2.3 eV on Co)", "starting_structure": "a measured one from the Crystallography Open Database"}, "values": {"electron_mass_mₑ": 0.44, "electron_masses_by_direction_mₑ": {"in the ab plane": 0.44, "along c": 0.44}, "electron_density_of_states_mass_mₑ": 0.43, "effective_density_of_conduction_states_at_300_K_per_cm3": 7.1e+18, "conduction_bottom_at": "Γ", "distance_to_the_next_conduction_band_of_its_spin_eV": 1.51, "hole_mass_mₑ": 26, "hole_masses_by_direction_mₑ": {"in the ab plane": 18, "along c": "over 50"}, "hole_density_of_states_mass_mₑ": 15, "effective_density_of_valence_states_at_300_K_per_cm3": 1.5e+21, "valence_top_at": "M", "distance_to_the_next_valence_band_of_its_spin_eV": 0.27}, "ground_state": {"method": "r²SCAN+U", "program": "dft", "energy_above_hull_meV_per_atom": 0, "magnetic_order": "antiferromagnetic"}, "notes_on_the_results": {"notes": ["Holes, whose edge lies at M: 18.3 mₑ in the ab plane and 150 along c, with a harmonic mean of 25.8. Their density-of-states mass, with all bands and valleys, is 15.4 mₑ. At the edge's own wavevector, the next band of its spin lies 0.35 eV lower. Among the states within 0.1 eV of the edge, that vertical distance falls to about 0.27 eV.", "The remaining notes are on the crystal's structure and ground state.", "One compound that might be among its lowest competing phases, Co₂₉Ge₁₃O₅₆ (from the Materials Project, space group R3, with 98 atoms in its primitive cell), went uncalculated, so the energy above the hull may be too low."], "on_the_method": {"known_error": "We have no test on magnets or on bands as narrow as its holes', whose masses depend strongly on the functional and the U, and whose real carriers often hop as small polarons."}}, "run_times": {"this_property": ["r²SCAN+U single point with band energies, 6 runs (24 atoms, 175 k-points, spin-polarised): from 41 s (bands at 28 k-points) to 6.4 min (bands at 320 k-points) on 16 vCPUs, summing to 16 min.", "BoltzTraP2, band interpolation and Boltzmann transport (24 atoms, 6 bands, 155 irreducible k-points): 10 s on 4 vCPUs (AMD EPYC).", "Together these used 4.2 vCPU-hours."]}}